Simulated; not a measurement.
{"formula": "CuZnP2O7", "space_group": "P-1", "property": "magnetic ground state among collinear orders", "method": {"name": "r²SCAN+U (U = 3 eV on Cu)", "program": "dft", "known_error": "It can choose the wrong order, or give one to a crystal that really has none, and on three antiferromagnets of divalent Cu in our tests, r²SCAN with a U made the strongest coupling 1.3 to 1.9 times the measured one. Its competing phases and elements may have used any of our builds. Put on one zero, their energies agreed within 0.13 meV per atom in nine of ten, but about one magnetic run in fifty ended in another state."}, "notes": ["The moments are spins alone, and a site's is that within a sphere whose radius is about 0.4 of its atom's shortest bond.", "A label such as O1 counts that element's sites, in the structure's order.", "In our tests on ten oxides and oxychlorides of divalent Cu, the gap in r²SCAN with a U missed measured ones by 0.4 eV on average, and was from 1.0 too narrow to 0.4 too wide."], "caution": "Some of these results are doubtful; see the notes after them.", "structure": {"cell": {"a": 6.081, "b": 6.286, "c": 7.078, "alpha": 69.54, "beta": 76.26, "gamma": 80.81}, "sites": [["Cu", "2i", 0.1605, 0.0937, 0.2774], ["Zn", "2i", 0.4406, 0.2846, 0.6999], ["P", "2i", 0.0988, 0.6396, 0.1738], ["P", "2i", 0.3426, 0.7898, 0.7349], ["O", "2i", 0.1001, 0.3952, 0.3097], ["O", "2i", 0.1322, 0.246, 0.8682], ["O", "2i", 0.1547, 0.9498, 0.6417], ["O", "2i", 0.2338, 0.785, 0.2348], ["O", "2i", 0.2485, 0.6231, 0.9553], ["O", "2i", 0.4572, 0.6301, 0.6138], ["O", "2i", 0.4887, 0.0675, 0.2425]], "relaxed_in": "r²SCAN+U (U = 3 eV on Cu)", "starting_structure": "a calculated one from the Alexandria database"}, "values": {"magnetic_order": "antiferromagnetic", "kind_of_order_is_decided_in_this_method": true, "net_moment_μB_per_formula_unit": 0.0, "site_moments_μB": {"Cu": [0.76, -0.76], "O1": [0.04, -0.04], "O3": [0.04, -0.04], "O4": [0.04, -0.04], "O7": [0.03, -0.03]}, "list_of_orders": [{"order": "the ground state's order (spins opposed in all of the Cu–Cu pairs at 3.22 Å, none at 5.28 Å, all at 5.31 Å and none at 5.64 Å)", "energy_meV_per_magnetic_atom": -3.5}, {"order": "spins opposed in all of the Cu–Cu pairs at 3.22 Å, all at 5.28 Å, none at 5.31 Å and all at 5.64 Å", "energy_meV_per_magnetic_atom": -3.4}, {"order": "spins opposed in none of the Cu–Cu pairs at 3.22 Å, none at 5.28 Å, all at 5.31 Å and none at 5.64 Å", "energy_meV_per_magnetic_atom": -3.4}, {"order": "spins opposed in none of the Cu–Cu pairs at 3.22 Å, all at 5.28 Å, none at 5.31 Å and all at 5.64 Å", "energy_meV_per_magnetic_atom": -3.3}, {"order": "parallel spins", "energy_meV_per_magnetic_atom": 0}]}, "ground_state": {"method": "r²SCAN+U", "program": "dft", "energy_above_hull_meV_per_atom": 10}, "notes_on_the_results": {"notes": ["By their coarse meshes of k-points, the list's energies can be several meV off.", "The crystal lies 10 meV per atom above another structure of this formula, one from the Materials Project in space group P-1 too but with its atoms arranged differently.", "Spins are opposed in all of the Cu–Cu pairs at 3.22 Å. The spins form alternating (−1 1 2) layers, 2.6 Å apart.", "This is the lowest state found from 17 collinear starts. The list's distances and energies, per Cu, are from rougher runs with fewer k-points, on the structure relaxed from parallel spins. With the full k-points, and relaxed only where that promised a gain, this state lies 3.5 meV per Cu below parallel spins. Relaxing this order promised next to no gain, so its structure is the one to which the parallel start relaxed. The list leaves out further states, from −2.6 up.", "The electrons with a U may settle in several states, and this is the lowest that a search found in this cell."]}}